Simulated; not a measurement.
{"formula": "CuGaO2", "space_group": "R-3m", "property": "the optical frequencies, with the atoms that move in each", "method": {"name": "lattice dynamics at Γ, starting from the crystal as relaxed in PBE", "program": "our DFT code", "run_in": "PBE", "as_run": ["Our DFT code calculated the vibrations at Γ by perturbation theory in PBE, for the relaxed crystal."], "in_general": "The harmonic frequencies at the zone centre of the primitive cell are calculated in the ground state's own method and magnetic order, for a metal or an insulator. They leave out the longitudinal shift, anharmonicity and the rest of the zone, so they can't show that a crystal is stable. Against 15 or more crystals' measurements, r²SCAN's and HSE06's highest frequency was typically 2 or 3% off, more if soft. Our DFT code gives the force constants, or VASP the forces on displaced atoms, from which our own scripts take them. The scripts impose the crystal's symmetry and the acoustic sum rule, and find the modes."}, "notes": ["Our DFT code calculated the vibrations at Γ by perturbation theory in PBE, for the relaxed crystal."], "values": {"lowest_optical_vibration_at_Γ_in_cm⁻¹": 127, "highest_vibration_at_Γ_without_the_longitudinal_shift_in_cm⁻¹": 676}, "structure": {"cell": {"a": 3.017, "c": 17.31}, "sites": [["Cu", "3a", 0, 0, 0], ["Ga", "3b", 0, 0, 0.5], ["O", "6c", 0, 0, 0.1079]], "relaxed_in": "PBE", "starting_structure": "a calculated one from the Materials Project"}, "notes_on_the_results": {"notes": ["Optical vibrations at Γ in cm⁻¹, each with the element that has the largest share of its kinetic energy: 127 (×2, 60% Cu), 330 (52% Ga), 345 (×2, 100% O), 359 (×2, 77% O), 586 (80% O), 676 (100% O). In a polar crystal these are the transverse frequencies.", "Each element's frequency in cm⁻¹, if one of its atoms moved in every primitive cell, all in step, with the other atoms held, as a root mean square over sites and directions: Cu 205, Ga 219 and O 441. That leaves out the forces between an atom and its own copies, the nearest 3.0 Å away, so an atom that moved alone could be far faster. The root mean square of all the frequencies at Γ, with the three acoustic ones as zero, is 346 cm⁻¹."]}, "run_times": {"this_calculation": ["Our DFT code, PBE DFPT Γ-point phonons with their ground state (4 atoms, 500 k-points): 35 s on 4 vCPUs (AMD EPYC)."]}}